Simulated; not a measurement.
{"formula": "Mn5Rh6Sn", "space_group": "Immm", "property": "plasma frequency and Fermi velocity", "method": {"name": "r²SCAN", "program": "The DFT code and BoltzTraP2 26.3.1", "known_error": "In our tests on 28 metals, its plasma frequencies missed the measured ones by 13% in the median and were mostly too high, most of all in the magnets Fe and FeSn, at 1.7 and 2.6 times the measured."}, "notes": ["BoltzTraP2 interpolated the bands from 1881 irreducible k-points. The sums over the Fermi surface are at 300 K, without spin–orbit coupling. The plasma frequency is Drude's, unscreened. All electrons are taken to have one mean free path λ, which isn't calculated. Correlations that make electrons heavier are left out.", "These are the figures of the magnetic order that is given, and can change much with that order.", "The remaining notes are on the crystal's structure and ground state.", "r²SCAN can give a metal moments that are too large, or that the real one lacks, and can choose the wrong order.", "r²SCAN's large moments on Mn made several metals' volumes over 5% too large in our tests."], "caution": "The crystal's structure or ground state is in some doubt; see the notes after the results.", "values": {"plasma_frequency_eV": 3.1, "rms_fermi_velocity_1e5_m_per_s": 3.61, "resistivity_times_mean_free_path_1e-16_ohm_m2": 20.4, "lowest_plasma_frequency_eV": 1.8, "highest_plasma_frequency_eV": 3.85, "resistivity_times_mean_free_path_along_best_axis_1e-16_ohm_m2": 14.8, "resistivity_times_mean_free_path_along_worst_axis_1e-16_ohm_m2": 47.0}, "structure": {"cell": {"a": 4.3, "b": 6.225, "c": 12.969}, "sites": [["Mn", "2a", 0, 0, 0], ["Mn", "4i", 0, 0, 0.3304], ["Mn", "4j", 0.5, 0, 0.1679], ["Rh", "4h", 0, 0.2562, 0.5], ["Rh", "8l", 0, 0.2474, 0.1671], ["Sn", "2d", 0.5, 0, 0.5]], "relaxed_in": "r²SCAN", "starting_structure": "a calculated one from the Alexandria database"}, "ground_state": {"method": "r²SCAN", "program": "dft", "energy_above_hull_meV_per_atom": 4, "magnetic_order": "antiferromagnetic"}, "notes_on_the_results": {"notes": ["The plasma frequency is 3.85 eV along a, 3.30 along b and 1.80 along c, with a root mean square of 3.10. On their own k-mesh, these sums have 0.41 states per eV and atom at the Fermi level.", "The resistivity times λ is 14.8 × 10⁻¹⁶ Ω m² along a, 17.2 along b and 47.0 along c, with a harmonic mean of 20.4.", "The remaining notes are on the crystal's structure and ground state.", "In its magnetic order, a distortion shifts atoms by up to 0.02 Å, which is averaged out in the structure that is given."]}, "run_times": {"this_property": ["r²SCAN single point with band energies, 23 runs (24 atoms, 270 k-points, spin-polarised): from 75 s (bands at 144 k-points) to 4.0 min (bands at 235 k-points) on 16 vCPUs, summing to 58 min.", "BoltzTraP2, band interpolation and Boltzmann transport, 5 runs (24 atoms, 22 bands): from 5 s (50 irreducible k-points) to 26 s (1,881 irreducible k-points) on 4 vCPUs (AMD EPYC), summing to 50 s.", "Together these used 16 vCPU-hours."]}}